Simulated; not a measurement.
{"formula": "Tl4S3", "space_group": "P2_1/c", "property": "surface energy and band edges", "of": {"face": "(1 1 0)", "termination": "3 Tl, with TlS2 at 0.88 Å beneath it as cut"}, "method": {"name": "r²SCAN+rVV10 on a slab, with HSE06 for the band edges that are marked so", "program": "dft", "known_error": "In our tests on ten faces, ionisation energies were on average 0.4 eV off in HSE06 and 0.8 in r²SCAN, and up to 1.1 and 1.7 too low (MgO), and seven faces' affinities 0.3 and 0.4 eV off on average, and up to 0.9 and 1.2; the surface energy is untested."}, "notes": ["The cut breaks 15.1 Tl–S (2.98 to 3.25 Å) bonds per nm², besides 5.9 Tl–Tl (3.46 to 3.73 Å) contacts, for the two new faces together.", "The slab is bare and stoichiometric. A learned potential (PET-OMat) chose its cut and starting positions, from which r²SCAN+rVV10 relaxed it, with its middle held. A reconstruction may have been missed.", "The remaining notes are on the crystal's structure and ground state.", "Without spin–orbit coupling, a narrow gap in r²SCAN+rVV10 of a compound of Sb, Te, Hg or Tl can be too wide as well as too narrow."], "values": {"surface_energy_J_per_m2": 0.3, "ionisation_energy_eV": 4.65, "electron_affinity_eV": 3.64, "ionisation_energy_hse06_eV": 4.75, "electron_affinity_hse06_eV": 3.4, "gap_at_face_eV": 1.01, "tensile_surface_stress_averaged_over_directions_N_per_m": 0.4, "outer_atoms_move_out_from_slab_middle_A": {"Tl": {"least": -0.45, "greatest": -0.03}}}, "structure": {"cell": {"a": 7.712, "b": 12.999, "c": 7.97, "beta": 103.59}, "sites": [["Tl", "4e", 0.0542, -0.001, 0.2842], ["Tl", "4e", 0.16, 0.2309, 0.034], ["Tl", "4e", 0.3783, 0.6854, 0.5893], ["Tl", "4e", 0.3846, 0.5579, 0.2064], ["S", "4e", 0.0559, 0.7502, 0.2674], ["S", "4e", 0.2674, 0.0448, 0.034], ["S", "4e", 0.409, 0.1421, 0.553]], "relaxed_in": "r²SCAN+rVV10", "starting_structure": "a measured one from the Crystallography Open Database", "slab": {"atoms": 84, "thickness_A": 19.5, "surface_cell": {"a": 7.97, "b": 15.11, "gamma": 83.1}}}, "ground_state": {"method": "r²SCAN+rVV10", "program": "dft", "energy_above_hull_meV_per_atom": 0, "magnetic_order": "none"}, "notes_on_the_results": {"notes": ["The values leave out spin–orbit coupling, which takes the crystal's gap from 1.01 to 0.95 eV, and can move both band edges."]}, "run_times": {"this_property": ["The learned potential PET-OMat, first guess at the structure, which DFT may not use (28 atoms): 10 s on 4 vCPUs (AMD EPYC).", "The learned potential PET-OMat, screening and relaxations of candidate slabs, 3 runs (at most 128 atoms): from 2.2 min (1 face) to 12 min (14 faces) on 16 vCPUs (AMD EPYC), summing to 16 min.", "r²SCAN+rVV10 relaxation in a fixed cell, 8 runs (cell with vacuum): from 54 s (56 atoms, 6 k-points, 10 steps) to 4.2 min (56 atoms, 6 k-points, 8 steps) on 16 vCPUs, summing to 16 min.", "r²SCAN+rVV10 single point, 16 runs: from 6 s (28 atoms, 24 k-points) to 67 s (84 atoms, 12 k-points, cell with vacuum) on 16 vCPUs, summing to 7.5 min.", "r²SCAN+rVV10 single point with band energies, 4 runs: from 17 s (28 atoms, 24 k-points, bands at 1 k-point) to 5.5 min (112 atoms, 6 k-points, bands at 17 k-points, cell with vacuum) on 16 vCPUs (Intel Xeon), summing to 10 min.", "r²SCAN+rVV10 single point with band energies (28 atoms, 12 k-points, bands at 1 k-point): 32 s on 4 vCPUs (Intel Xeon).", "HSE06 single point with band energies (28 atoms, 12 k-points, bands at 4 k-points): 38 s on 32 vCPUs (Intel Xeon).", "HSE06 single point, 3 runs (56 atoms, cell with vacuum): from 50 s (2 k-points) to 8.4 min (6 k-points) on 16 vCPUs, summing to 10 min.", "Together these used 17 vCPU-hours.", "These runs were for 5 cuts of its faces together."]}}